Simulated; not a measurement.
{"formula": "ZrPtZn3", "space_group": "P2_1/m", "property": "plasma frequency and Fermi velocity", "method": {"name": "r²SCAN", "program": "The DFT code and BoltzTraP2 26.3.1", "known_error": "In our tests on 28 metals, its plasma frequencies missed the measured ones by 13% in the median and were mostly too high, most of all in the magnets Fe and FeSn, at 1.7 and 2.6 times the measured."}, "notes": ["BoltzTraP2 interpolated the bands from 976 irreducible k-points. The sums over the Fermi surface are at 300 K, without spin–orbit coupling. The plasma frequency is Drude's, unscreened. All electrons are taken to have one mean free path λ, which isn't calculated. Correlations that make electrons heavier are left out."], "values": {"plasma_frequency_eV": 4.01, "rms_fermi_velocity_1e5_m_per_s": 4.62, "resistivity_times_mean_free_path_1e-16_ohm_m2": 14.7, "lowest_plasma_frequency_eV": 3.39, "highest_plasma_frequency_eV": 4.85, "resistivity_times_mean_free_path_along_best_axis_1e-16_ohm_m2": 10.2, "resistivity_times_mean_free_path_along_worst_axis_1e-16_ohm_m2": 21.1}, "structure": {"cell": {"a": 5.911, "b": 4.089, "c": 6.777, "beta": 106.15}, "sites": [["Zr", "2e", 0.1729, 0.25, 0.2198], ["Pt", "2e", 0.8148, 0.25, 0.4522], ["Zn", "2e", 0.1548, 0.25, 0.7929], ["Zn", "2e", 0.4843, 0.25, 0.6339], ["Zn", "2e", 0.6439, 0.25, 0.0305]], "relaxed_in": "r²SCAN", "starting_structure": "a calculated one from the Alexandria database"}, "ground_state": {"method": "r²SCAN", "program": "dft", "energy_above_hull_meV_per_atom": 82, "magnetic_order": "none"}, "notes_on_the_results": {"notes": ["The plasma frequency is 4.85 eV along b, 3.64 at 7° from a and 3.39 at 7° from the normal to the ab plane, with a root mean square of 4.01. On their own k-mesh, these sums have 0.45 states per eV and atom at the Fermi level.", "The resistivity times λ is 10.2 × 10⁻¹⁶ Ω m² along b, 16.9 at 2° from a and 21.1 at 2° from the normal to the ab plane, with a harmonic mean of 14.7."]}, "run_times": {"this_property": ["r²SCAN single point with band energies, 5 runs (10 atoms, 280 k-points): from 10 s (bands at 140 k-points) to 20 s (bands at 976 k-points) on 16 vCPUs (AMD EPYC), summing to 74 s.", "BoltzTraP2, band interpolation and Boltzmann transport, 3 runs (10 atoms, 6 bands): from 4 s (140 irreducible k-points) to 6 s (976 irreducible k-points) on 4 vCPUs (AMD EPYC), summing to 14 s.", "Together these used 21 vCPU-minutes."]}}